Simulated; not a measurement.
{"formula": "Tl2VHCl6", "space_group": "P2_1/c", "property": "magnetic ordering temperature, exchange couplings and magnons", "method": {"name": "r²SCAN+U+rVV10 (U = 1 eV on V) fit to collinear orders' energies, with a classical Monte Carlo", "program": "The DFT code and UppASD 6.0.2", "known_error": "On oxides and fluorides with a U it was mostly too low, and came within a quarter of the measured ordering temperature for 7 of 9 in our first test but only 1 of 11 in a second, where it gave 0.1 to 2 times the measured one, and it was far too high for a ferromagnetic iodide."}, "notes": ["These values belong to the calculated collinear order, which may well not be the real one, and another order would have others.", "The couplings are from the energies of collinear orders, with the relaxed crystal held. 13 runs were made, in cells of up to 40 atoms. The k-meshes have 12 to 20 points.", "The Curie–Weiss temperature is much rougher than an ordering temperature, and can have the wrong sign where couplings compete.", "A coupling's neighbours are the number of such pairs that an atom of its first site has, on average.", "With the same couplings, quantum spins S would have mean-field and Curie–Weiss temperatures (S + 1)/S times as large as these classical ones.", "With a U the couplings and magnons may still be too strong. Classical spins order too low, which can hide that in the temperature.", "The values leave out spin–orbit coupling.", "The remaining notes are on the crystal's structure and ground state.", "In our tests on five chlorides and bromides, the gap in r²SCAN with a U was up to 1.5 eV too narrow.", "r²SCAN+U+rVV10 can choose the wrong magnetic order, or give one to a crystal that really has none."], "caution": "Some of these results are doubtful; see the notes after them.", "structure": {"cell": {"a": 6.26, "b": 10.401, "c": 8.528, "beta": 112.72}, "sites": [["Tl", "4e", 0.4852, 0.2148, 0.6136], ["V", "2a", 0, 0, 0], ["H", "2b", 0.5, 0, 0], ["Cl", "4e", 0.11, 0.7192, 0.5338], ["Cl", "4e", 0.2675, 0.0382, 0.8549], ["Cl", "4e", 0.2864, 0.0502, 0.2693]], "relaxed_in": "r²SCAN+U+rVV10 (U = 1 eV on V)", "starting_structure": "a calculated one from the Alexandria database"}, "values": {"curie_temperature_K": null, "mean_field_temperature_K": 2.2, "curie_weiss_temperature_K": 2.2, "model_keeps_the_order": true, "magnon_bandwidth_meV": 1.2, "mean_spins_with_what_they_induce_μB": {"V": 2.0}, "chief_couplings": [{"pair": "V–V", "distance_Å": 6.26, "neighbours": 2, "J_meV": 0.06}, {"pair": "V–V", "distance_Å": 6.73, "neighbours": 4, "J_meV": 0.06}, {"pair": "V–V", "distance_Å": 7.99, "neighbours": 4, "J_meV": 0.09}, {"pair": "V–V", "distance_Å": 8.41, "neighbours": 2, "J_meV": -0.08}, {"pair": "V–V", "distance_Å": 8.53, "neighbours": 2, "J_meV": 0.0}]}, "ground_state": {"method": "r²SCAN+U+rVV10", "program": "dft", "energy_above_hull_meV_per_atom": 29, "magnetic_order": "ferromagnetic", "kind_of_order_is_decided_in_this_method": false}, "notes_on_the_results": {"notes": ["They are fitted to E = −Σ J e·e over pairs of unit vectors, so a positive J favours parallel spins. There are 5 couplings, out to 8.5 Å, which take in those of longer bonds. The fit misses the energies by 0.00 meV per spin, where those energies span 0.62 meV per spin.", "All of one atom's couplings add up to: V +0.58 meV.", "This order isn't quite stable in the model, but cooling it in UppASD finds nothing that is lower by a thousandth of its energy.", "In a classical Monte Carlo (UppASD) it orders at 1.4 K, against 2.2 K in mean field. In one direction the order has next to no stiffness, so the Monte Carlo's figure depends much on the shape of the sample that was simulated, and isn't given as a value.", "The magnons are from linear spin-wave theory without anisotropy, and some spins twist almost freely, at least in one direction, so no stiffness is given for the long waves.", "The remaining notes are on the crystal's structure and ground state.", "The crystal's relaxation moved far from the starting structure.", "The magnetic order is undecided, since the lowest states are too close to rank with confidence.", "The gap depends on the order: in r²SCAN+U+rVV10 and on the same k-points, another state, with opposed spins and no net moment, has a gap that is 0.09 eV wider."]}, "run_times": {"this_property": ["r²SCAN+U+rVV10 single point, 13 runs (spin-polarised): from 9 s (20 atoms, 20 k-points) to 49 s (40 atoms, 12 k-points) on 16 vCPUs, summing to 5.3 min.", "UppASD, classical Heisenberg Monte Carlo temperature scan with the model's ground state and spin waves (2 spins and 14 couplings per cell, supercells of some thousands of spins): 27 s on 16 vCPUs (AMD EPYC).", "Together these used 93 vCPU-minutes."]}}